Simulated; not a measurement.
{"formula": "Ca2CuAl2", "space_group": "Immm", "property": "optical response and colour of a metal", "method": {"name": "r²SCAN", "program": "dft", "known_error": "In our tests on 21 metals, its reflectance near 633 nm missed the measured one by 4 percentage points in the median, but by 19 to 28 in copper, TiN and AuAl₂, and in an earlier test by 38 in VN."}, "notes": ["The spectrum is that of independent particles, without local fields or spin–orbit coupling. The free electrons' damping isn't calculated, but taken as 0.1 eV. The transitions between bands are smeared by 0.1 eV, and their lifetimes, which would smooth peaks and dips, are left out.", "A reflectance is a flat surface's at normal incidence, and the colour is that of its mirror reflection in daylight. They and ε are means over polarisations. The film is free-standing and has that mean ε, and the sunlight is AM1.5G. The sphere is far smaller than the wavelength, and a value for a range is a mean over photon energy.", "r²SCAN puts the filled d bands of Cu too high, so any transitions from them begin too low, in a true metal by some tenths of an eV.", "The lowest plasmon is taken as the first energy at which ε₁ rises through zero with an ε₂ under 2, or under 5 if that zero is sharp. The strongest peak of energy loss can lie far higher. Over 8 eV ε₁ often grazes zero, so the plasmon can be many eV wide, and another zero could have counted. Its energy hasn't been tested against measurement."], "structure": {"cell": {"a": 4.379, "b": 5.371, "c": 9.775}, "sites": [["Ca", "4i", 0, 0, 0.3073], ["Cu", "2b", 0, 0.5, 0.5], ["Al", "4g", 0, 0.2434, 0]], "relaxed_in": "r²SCAN", "starting_structure": "a calculated one from the Alexandria database"}, "values": {"unscreened_plasma_energy_of_free_electrons_eV": 4.03, "least_unscreened_plasma_energy_over_polarisations_eV": 2.79, "polarisation_of_plasmon_and_onset": "along b", "lowest_plasmon_eV": 11.97, "interband_onset_eV": null, "reflectance_percent": {"450 nm": 56, "550 nm": 55, "633 nm": 65, "650 nm": 66}, "permittivity_at_633_nm": {"ε1": -7.0, "ε2": 11}, "interband_ε2": {"0.5 eV": 38, "0.75 eV": 25, "1 eV": 31, "1.25 eV": 40, "1.5 eV": 23, "2 eV": 10, "3 eV": 6.0, "5 eV": 5.3}, "plasmonic_quality_−ε1/ε2_at_633_nm": 0.65, "colour_CIELAB": {"L*": 81, "a*": 3, "b*": 2, "C*": 4}, "sunlight_absorbed_by_an_opaque_piece_percent": 39, "daylight_through_a_10_nm_film_percent": 37, "width_of_hyperbolic_range_eV": 0.0, "absorption_of_a_small_sphere_in_water_um2_per_um3": {"400 to 700 nm": 22, "700 to 1350 nm": 4.4}, "mean_interband_ε2_from_800_to_2500_nm": 31}, "ground_state": {"method": "r²SCAN", "program": "dft", "energy_above_hull_meV_per_atom": 47, "magnetic_order": "none"}, "notes_on_the_results": {"notes": ["The free electrons' plasma energy is 4.03 eV (4.5 along a, 4.6 along b and 2.8 along c). The plasmon is given for light polarised along b, where the crystal conducts best. That polarisation's ε₁ first rises through zero at 0.85 eV, but with an ε₂ of 46 that is too damped to count as a plasmon. The lowest zero that is sharp, or has little loss, is the plasmon at 11.97 eV.", "Up to 8 eV, the mean ε₂ of the transitions between bands has local peaks of 42 at 1.2 eV and 7.7 at 3.3 eV. For light polarised along b, the ε₂ of the transitions between bands is already over 1 at 0.3 eV, the lowest energy that is looked at, so no onset is given. A clear window, in which it stays under 1 just above the plasmon, is looked for only where the plasmon lies under 5 eV.", "At 633 nm, by axis, ε is −6.7 + 6.1i along a, −22 + 10i along b and 8.0 + 16i along c. Depending on the polarisation, it reflects 65% along a, 85% along b and 45% along c, a contrast of 40 points.", "Between 0.5 and 5 eV, a small sphere of it in water absorbs with its most prominent peak at 2.12 eV, where its cross-section for each volume is 20 μm² per μm³ and ε is −2.7 + 5.1i for the polarisation that absorbs most. By 5 eV that cross-section has risen further, to 99. The sphere's plasmon needs ε₁ near −3.5 and a small ε₂.", "From 0.69 eV to 2.53 eV, ε₁ is negative for one polarisation and positive for another, and that is the widest of several such stretches. But to count as hyperbolic it has to be larger in size than ε₂ in both, and no such range is 0.05 eV wide. Within that stretch it comes nearest at 1.40 eV, where ε is −17 + 26i along a, −39 + 48i along b and 10 + 13i along c."]}, "run_times": {"this_property": ["r²SCAN single point with independent-particle optics (5 atoms, 600 k-points, 67 bands, k·p interpolation between the k-points): 66 s on 4 vCPUs (AMD EPYC)."]}}